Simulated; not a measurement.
{"formula": "LaPdBi", "space_group": "F-43m", "property": "point defect", "of": {"defect": "Pd vacancy"}, "method": {"name": "HSE06 supercell at one k-point, with the atoms held where r²SCAN+rVV10 left them after a search in PBEsol, and corrected for its size", "program": "VASP 6.6.1, with our DFT code for the band gap and the permittivities, and pydefect 0.10.1 for the correction"}, "notes": ["Charges from +2 to −2 were calculated, in a supercell of 48 atoms whose images lie 11.9 Å apart. There, at one mean-value k-point, away from Γ, VASP relaxed ten defect structures with PBEsol, and then, with r²SCAN+rVV10, the best at each charge that the defect held. A relaxation stops, often at its first step in the second functional, once it is predicted to gain under 4 meV more in the first or 8 meV in the second, and that gain is counted. One that runs out of steps may have up to 50 meV left. The size correction (after Kumagai and Oba) uses a static permittivity of 21.", "The remaining notes are on the crystal's structure and ground state.", "The ground state's two gaps alone don't show whether spin–orbit coupling has inverted the bands.", "Without spin–orbit coupling, the gap in r²SCAN+rVV10 of a compound of Pb, Bi or Po can be far wider than the real one, as it is in PbTe and Bi₂Te₃.", "With spin–orbit coupling a gap in r²SCAN+rVV10 is usually too narrow, unless the bands are inverted, so it needn't be nearer the real one than the gap without."], "caution": "Some of these results are doubtful; see the notes after them.", "structure": {"cell": {"a": 6.888}, "sites": [["La", "4a", 0, 0, 0], ["Pd", "4c", 0.25, 0.25, 0.25], ["Bi", "4b", 0.5, 0.5, 0.5]], "relaxed_in": "r²SCAN+rVV10", "starting_structure": "a calculated one from the Materials Project"}, "values": {"host_band_gap_eV": 0.48, "stable_charges": [0], "transition_levels": []}, "ground_state": {"method": "r²SCAN+rVV10", "program": "our DFT code", "energy_above_hull_meV_per_atom": 0, "magnetic_order": "none"}, "notes_on_the_results": {"notes": ["VASP then ran HSE06 on one of the defect's structures and on the perfect cell, with the atoms held. Those are the states that were stable in r²SCAN or might become so, and the hybrid hasn't tested any other charge. The valence-band top is the perfect cell's highest level, moved by r²SCAN's step from its k-point to the true top, and the gap of 0.5 eV is HSE06's by our DFT code. These values leave out spin–orbit coupling, which narrows the ground state's gap by 0.19 eV.", "The defect is neutral at every Fermi level, with no level found in the gap. No positive state was found to be stable in the gap. No negative state was found to be stable in the gap.", "Counting from the valence-band top, the study from r²SCAN+rVV10's energies, in the same gap, has no level in the gap.", "At a charge of 0, its 4 nearest La (at first 2.98 Å away) move about 0.1 Å inwards, and its 4 nearest Bi (at first 2.98 Å away) move about 0.05 Å outwards.", "Much of the conduction-band bottom lies on La, whose 4f levels r²SCAN+rVV10 misplaces, so the defect's levels are less sure than usual."], "on_the_method": {"known_error": "This sort of defect wasn't checked systematically, but donors' levels deeper than 0.1 eV were 0.3 eV from measured ones on average, and anion vacancies' 0.5 eV."}}, "run_times": {"this_property": ["Our DFT code, r²SCAN single point, 2 runs (3 atoms): 5 s (5×5×5 k-mesh) and 5 s (8×8×8 k-mesh) on 4 vCPUs (AMD EPYC).", "Our DFT code, r²SCAN single point with band energies, 2 runs (3 atoms, 7×7×7 k-mesh): 4 s (bands at 8 k-points) and 7 s (bands at 69 k-points) on 4 vCPUs (AMD EPYC).", "Our DFT code, HSE06 single point with band energies (3 atoms, 6×6×6 k-mesh, bands at 1 k-point): 10 s on 16 vCPUs (AMD EPYC).", "Our DFT code, r²SCAN single point with band energies (3 atoms, 6×6×6 k-mesh, bands at 4 k-points): 3 s on 4 vCPUs (Intel Xeon).", "Our DFT code, r²SCAN DFPT Γ-point phonons, permittivity and Born charges with their ground state (3 atoms, 8×8×8 k-mesh, 12×12×12 k-mesh for the density and further k-points of its own for the field's response): 52 s on 4 vCPUs (Intel Xeon).", "pydefect, finite-size charge corrections, 8 runs: 2 to 3 s each on 4 vCPUs (AMD EPYC), summing to 21 s.", "Its runs, timed or not, include those on the perfect crystal, and the semilocal search for the defect's structures."]}}